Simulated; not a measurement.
{"formula": "Cs3BaSr2Cl9", "space_group": "P-3m1", "property": "orbital make-up of the electronic states", "method": {"name": "r²SCAN+rVV10, with Löwdin's projections of the states", "program": "our DFT code", "known_error": "In our tests on 61 crystals, our DFT code and VASP agreed within 0.05 eV on a centre and 1 point on a share nine times in ten, but another choice of orbitals often changes a share by 10 to 60% of itself, and typically moves a centre by 0.1 eV, or by 0.3 for an early metal's d and 0.7 for a metal's p."}, "notes": ["Our DFT code projects the states on free atoms' orbitals, made orthogonal by Löwdin's method, and our own script averages over energy, so counts and shares are approximate.", "A shell's centre is the mean energy of the middle 80% of its filled states, over all its element's atoms, and its marks are the means around their 10% and 90% points. Its count includes its share of the bonds, so a formally empty shell has one too.", "Energies are from the valence-band top, and states are counted down to −17 eV. A shell may have gaps between its marks, so its centre is a mean and needn't be a level. Weight in a distant band can pull a mark far out, and the centre too.", "The shares of the highest filled and the lowest empty state are means over any states that are degenerate with them. Those within 0.3 eV can differ, since a flatter band nearby can outweigh that state.", "The empty d shells of Ba and Sr are projected on for the shares, and not for the counts.", "The empty d shell of Cs isn't projected on, so the other atoms' shares take in part of that weight.", "The d shells of Ba and Sr are wide enough to take in part of the neighbours' states, so their weight in the filled states can be too high.", "These states are calculated without spin–orbit coupling, which would split Ba 5p and Cs 5p.", "The remaining notes are on the crystal's structure and ground state.", "The gap of a halide in r²SCAN+rVV10 is typically 25 to 35% too narrow, by our tests."], "caution": "Some of these results are doubtful; see the notes after them.", "structure": {"cell": {"a": 7.981, "c": 10.267}, "sites": [["Cs", "1a", 0, 0, 0], ["Cs", "2d", "1/3", "2/3", 0.2846], ["Ba", "1b", 0, 0, 0.5], ["Sr", "2d", "1/3", "2/3", 0.8375], ["Cl", "3e", 0.5, 0, 0], ["Cl", "6i", 0.164, 0.836, 0.6883]], "relaxed_in": "r²SCAN+rVV10", "starting_structure": "a calculated one from the Alexandria database"}, "values": {"filled_shells": {"Cs 5p": {"electrons_per_atom": 6.0, "centre_eV": -6.21, "lower_mark_eV": -6.3, "upper_mark_eV": -6.0}, "Ba 5p": {"electrons_per_atom": 6.0, "centre_eV": -9.87, "lower_mark_eV": -10.8, "upper_mark_eV": -9.3}, "Cl 3p": {"electrons_per_atom": 5.8, "centre_eV": -0.72, "lower_mark_eV": -1.4, "upper_mark_eV": -0.2}}, "shares_within_0.3_eV_of_the_valence_band_top_percent": {"Cl 3p": 98, "the rest": 1}, "shares_within_0.3_eV_of_the_conduction_band_bottom_percent": {"Ba 5d": 5, "Cl 3p": 2, "the rest": 93}, "shares_of_the_highest_filled_state_percent": {"Cl 3p": 100}, "shares_of_the_lowest_empty_state_percent": {"Ba 5d": 4, "Cl 3p": 1, "the rest": 95}}, "ground_state": {"method": "r²SCAN+rVV10", "program": "our DFT code", "energy_above_hull_meV_per_atom": 68, "magnetic_order": "none"}, "notes_on_the_results": {"notes": ["The highest energy at which Cs 5p holds most of the states is −6.03 eV, and the next band begins 4.10 eV above that. The highest energy at which Ba 5p holds most of the states is −9.78 eV, and the next band begins 3.40 eV above that.", "The rest of the states lies in shells that aren't named, such as most elements' outer s, or in no orbital, as between the atoms. At the conduction-band bottom it is so large that the named shells are a poor description. Most metals' empty p shells aren't projected on, so their neighbours' counts and shares take in part of that weight."]}, "run_times": {"this_property": ["Our DFT code, r²SCAN+rVV10 single point with density of states, 2 runs (15 atoms, 48 k-points, 384-point k-mesh for the density of states): 35 to 36 s each on 16 vCPUs (Intel Xeon).", "Of these, the runs added for the analysis of the shells (methods run: r²SCAN+rVV10) used 9.6 vCPU-minutes.", "Of these, the runs added for the analysis of the band edges (methods run: r²SCAN+rVV10) used 9.3 vCPU-minutes.", "A calculation may also rest on runs that weren't added for it."]}}